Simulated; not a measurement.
{"formula": "Sc3Ru4Ga", "space_group": "P4/mmm", "property": "plasma frequency and Fermi velocity", "method": {"name": "r²SCAN", "program": "The DFT code and BoltzTraP2 26.3.1", "known_error": "In our tests on 28 metals, its plasma frequencies missed the measured ones by 13% in the median and were mostly too high, most of all in the magnets Fe and FeSn, at 1.7 and 2.6 times the measured."}, "notes": ["BoltzTraP2 interpolated the bands from 1012 irreducible k-points. The sums over the Fermi surface are at 300 K, without spin–orbit coupling. The plasma frequency is Drude's, unscreened. All electrons are taken to have one mean free path λ, which isn't calculated. Correlations that make electrons heavier are left out."], "values": {"plasma_frequency_eV": 5.97, "rms_fermi_velocity_1e5_m_per_s": 4.72, "resistivity_times_mean_free_path_1e-16_ohm_m2": 7.99, "lowest_plasma_frequency_eV": 5.45, "highest_plasma_frequency_eV": 6.21, "resistivity_times_mean_free_path_along_best_axis_1e-16_ohm_m2": 7.36, "resistivity_times_mean_free_path_along_worst_axis_1e-16_ohm_m2": 9.64}, "structure": {"cell": {"a": 3.169, "c": 12.423}, "sites": [["Sc", "1a", 0, 0, 0], ["Sc", "2g", 0, 0, 0.2587], ["Ru", "2h", 0.5, 0.5, 0.1292], ["Ru", "2h", 0.5, 0.5, 0.3891], ["Ga", "1b", 0, 0, 0.5]], "relaxed_in": "r²SCAN", "starting_structure": "a calculated one from the Alexandria database"}, "ground_state": {"method": "r²SCAN", "program": "dft", "energy_above_hull_meV_per_atom": 34, "magnetic_order": "none"}, "notes_on_the_results": {"notes": ["The plasma frequency is 6.21 eV in the ab plane and 5.45 along c, with a root mean square of 5.97. On their own k-mesh, these sums have 0.95 states per eV and atom at the Fermi level.", "The resistivity times λ is 7.36 × 10⁻¹⁶ Ω m² in the ab plane and 9.64 along c, with a harmonic mean of 7.99."]}, "run_times": {"this_property": ["r²SCAN single point with band energies, 2 runs (8 atoms, 392 k-points): 13 s (bands at 77 k-points) and 21 s (bands at 180 k-points) on 4 vCPUs (AMD EPYC).", "r²SCAN single point with band energies, 5 runs (8 atoms, 392 k-points): from 10 s (bands at 320 k-points) to 15 s (bands at 1,012 k-points) on 16 vCPUs (AMD EPYC), summing to 62 s.", "BoltzTraP2, band interpolation and Boltzmann transport, 4 runs (8 atoms, 9 bands): from 12 s (77 irreducible k-points) to 20 s (1,012 irreducible k-points) on 4 vCPUs (AMD EPYC), summing to 59 s.", "Together these used 23 vCPU-minutes."]}}